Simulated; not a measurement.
{"formula": "La2AgAuZn4", "space_group": "Amm2", "property": "plasma frequency and Fermi velocity", "method": {"name": "r²SCAN", "program": "The DFT code and BoltzTraP2 26.3.1", "known_error": "In our tests on 28 metals, its plasma frequencies missed the measured ones by 13% in the median and were mostly too high, most of all in the magnets Fe and FeSn, at 1.7 and 2.6 times the measured."}, "notes": ["BoltzTraP2 interpolated the bands from 1540 irreducible k-points. The sums over the Fermi surface are at 300 K, without spin–orbit coupling. The plasma frequency is Drude's, unscreened. All electrons are taken to have one mean free path λ, which isn't calculated. Correlations that make electrons heavier are left out."], "values": {"plasma_frequency_eV": 3.77, "rms_fermi_velocity_1e5_m_per_s": 4.4, "resistivity_times_mean_free_path_1e-16_ohm_m2": 16.3, "lowest_plasma_frequency_eV": 3.4, "highest_plasma_frequency_eV": 4.2, "resistivity_times_mean_free_path_along_best_axis_1e-16_ohm_m2": 13.9, "resistivity_times_mean_free_path_along_worst_axis_1e-16_ohm_m2": 19.0}, "structure": {"cell": {"a": 6.847, "b": 4.705, "c": 10.269}, "sites": [["La", "2a", 0, 0, 0], ["La", "2b", 0.5, 0, 0.1919], ["Ag", "2a", 0, 0, 0.2984], ["Au", "2b", 0.5, 0, 0.8939], ["Zn", "4c", 0.185, 0, 0.7164], ["Zn", "4c", 0.3145, 0, 0.4761]], "relaxed_in": "r²SCAN", "starting_structure": "a calculated one from the Open Quantum Materials Database"}, "ground_state": {"method": "r²SCAN", "program": "dft", "energy_above_hull_meV_per_atom": 34, "magnetic_order": "none"}, "notes_on_the_results": {"notes": ["The plasma frequency is 4.20 eV along b, 3.68 along a and 3.40 along c, with a root mean square of 3.77. On their own k-mesh, these sums have 0.58 states per eV and atom at the Fermi level.", "The resistivity times λ is 13.9 × 10⁻¹⁶ Ω m² along b, 16.7 along a and 19.0 along c, with a harmonic mean of 16.3."]}, "run_times": {"this_property": ["r²SCAN single point with band energies (8 atoms, 300 k-points, bands at 90 k-points): 31 s on 4 vCPUs (AMD EPYC).", "r²SCAN single point with band energies, 6 runs (8 atoms, 300 k-points): from 16 s (bands at 240 k-points) to 59 s (bands at 1,540 k-points) on 16 vCPUs, summing to 3.0 min.", "BoltzTraP2, band interpolation and Boltzmann transport, 4 runs (8 atoms, 5 bands): from 5 s (90 irreducible k-points) to 14 s (1,540 irreducible k-points) on 4 vCPUs (Intel Xeon), summing to 31 s.", "Together these used 52 vCPU-minutes."]}}